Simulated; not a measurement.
{"formula": "BaSi7N10", "space_group": "Pc", "property": "surface energy and band edges", "of": {"face": "(0 0 1)", "terminations": ["BaN, with Si at 0.14 Å beneath it as cut", "N, with Si at 0.55 Å beneath it as cut"]}, "method": {"name": "r²SCAN on a slab", "program": "dft"}, "notes": ["The slab's two sides differ, so its energy and stress are their means, and any pair of numbers is in the order of the terminations.", "The slab is bare and stoichiometric. A learned potential (PET-OMat) chose its cut.", "The remaining notes are on the crystal's structure and ground state.", "The gap in r²SCAN is typically 20 to 30% too narrow, by our tests."], "caution": "Some of these results are doubtful; see the notes after them.", "structure": {"cell": {"a": 6.873, "b": 6.718, "c": 9.626, "beta": 106.22}, "sites": [["Ba", "2a", 0.0003, 0.0947, 0.0009], ["Si", "2a", 0.1103, 0.3759, 0.3648], ["Si", "2a", 0.2932, 0.3655, 0.6798], ["Si", "2a", 0.4202, 0.0269, 0.3442], ["Si", "2a", 0.476, 0.3713, 0.9851], ["Si", "2a", 0.603, 0.0276, 0.6563], ["Si", "2a", 0.6635, 0.3814, 0.2888], ["Si", "2a", 0.8508, 0.3939, 0.5996], ["N", "2a", 0.0718, 0.3885, 0.5407], ["N", "2a", 0.2154, 0.159, 0.3417], ["N", "2a", 0.2559, 0.4156, 0.8487], ["N", "2a", 0.3913, 0.1324, 0.6963], ["N", "2a", 0.4616, 0.4629, 0.1487], ["N", "2a", 0.5137, 0.1171, 0.0003], ["N", "2a", 0.6379, 0.1307, 0.307], ["N", "2a", 0.6744, 0.4996, 0.9486], ["N", "2a", 0.8009, 0.1678, 0.6546], ["N", "2a", 0.881, 0.4223, 0.2352]], "relaxed_in": "r²SCAN", "starting_structure": "a calculated one from the Materials Project", "slab": {"atoms": 108, "thickness_A": 27.7, "surface_cell": {"a": 6.72, "b": 6.87, "gamma": 90.0}}}, "values": {"mean_surface_energy_J_per_m2": null, "ionisation_energy_eV": null, "electron_affinity_eV": null}, "ground_state": {"method": "r²SCAN", "program": "dft", "energy_above_hull_meV_per_atom": 0, "magnetic_order": "none"}, "notes_on_the_results": {"notes": ["As cut, the slab has an electric field inside, from a polar cut or from charge that passes between its sides, and it wasn't relaxed. Another termination of this face needn't have one. Such a field tilts a slab's levels, and makes its energy depend on its thickness. So its figures are unreliable, and none is given as a value.", "The cut breaks 10.8 Ba–N (2.88 to 3.41 Å) and 8.7 Si–N (1.72 to 1.79 Å) bonds per nm², besides 2.2 Ba–N (3.51 Å) contacts, for the two new faces together."], "on_the_method": {"known_error": "None applies, since it gives no value."}}, "run_times": {"this_property": ["The learned potential PET-OMat, first guess at the structure, which DFT may not use (36 atoms): 25 s on 4 vCPUs (AMD EPYC).", "The learned potential PET-OMat, screening and relaxations of candidate slabs, 6 runs: from 77 s (at most 128 atoms, 1 face) to 9.1 min (at most 128 atoms, 12 faces) on 16 vCPUs, summing to 23 min.", "r²SCAN single point, 24 runs: from 12 s (36 atoms, 36 k-points) to 7.0 min (108 atoms, 72 k-points, cell with vacuum) on 16 vCPUs (AMD EPYC), summing to 52 min.", "r²SCAN single point, 3 runs (36 atoms): from 40 s (3×3×3 k-mesh) to 44 s (30 k-points) on 4 vCPUs (AMD EPYC), summing to 2.1 min.", "r²SCAN relaxation in a fixed cell, 8 runs (cell with vacuum): from 33 s (72 atoms, 6 k-points, 6 steps) to 6.5 min (108 atoms, 24 k-points, 6 steps) on 16 vCPUs, summing to 17 min.", "r²SCAN single point with band energies (108 atoms, 9 k-points, bands at 17 k-points, cell with vacuum): 2.3 min on 16 vCPUs (AMD EPYC).", "r²SCAN single point with band energies, 2 runs (36 atoms, bands at 1 k-point): 26 s (12 k-points) and 38 s (18 k-points) on 4 vCPUs (AMD EPYC).", "HSE06 single point with band energies (36 atoms, 12 k-points, bands at 1 k-point): 40 s on 16 vCPUs (AMD EPYC).", "HSE06 single point, 3 runs (72 atoms, cell with vacuum): from 19 min (4 k-points) to 41 min (6 k-points) on 16 vCPUs (AMD EPYC), summing to 96 min.", "Together these used 51 vCPU-hours.", "These runs were for 7 cuts of its faces together."]}}